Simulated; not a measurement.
{"formula": "OsOCl3", "space_group": "P4_2/mnm", "property": "Mössbauer parameters", "of": {"nucleus": "189Os"}, "method": {"name": "r²SCAN+rVV10", "program": "dft", "known_error": "These runs use the DFT code's usual PAW data, as the ground state did."}, "notes": ["The parameters are for atoms at rest. Velocities are for the γ ray of 36.2 keV. The coupling is eQVzz, for the ground level's tabulated quadrupole moment Q of +860 mb (Stone, IAEA, INDC(NDS)-0833, 2021).", "The hyperfine field rests on the calculated magnetic order, leaves out its orbital and dipolar parts, which can be as large, and isn't given as a value. It has hardly been tested at this nucleus, and may be several times off.", "The isomer shift is against a source of ¹⁸⁹Ir, from the density at the nucleus by a straight line that is fitted to the measured shifts of 5 sites. So few sites, none of them in an alloy, make the known error itself unsure, and three of them are complex ions, which we calculated in salts of our own choice. We haven't compared this nucleus's calculated couplings with measured ones.", "Spin–orbit coupling is left out, which can move the gradients at and beside Os. In our tests it moved some heavy elements' by next to nothing, and Bi's in Bi₂Se₃ by over half.", "The gradients are those of the magnetic state, whose order, uneven filling of the orbitals or slight distortion can give a site a gradient or an asymmetry that the structure's symmetry forbids.", "The gradient at Os depends on how its open d shell is filled, which spin–orbit coupling, left out here, can change. In our tests on four salts of Fe with nearly degenerate d orbitals, the splittings were mostly 1.6 to 3 times too large.", "The remaining notes are on the crystal's structure and ground state.", "Without a U, the gap in r²SCAN+rVV10 of a compound with moments on an open d shell can be several times too narrow.", "The magnetic orders were compared without spin–orbit coupling, which is strong on Os, and can change which is lowest.", "r²SCAN+rVV10 can choose the wrong magnetic order, or give one to a crystal that really has none."], "caution": "The crystal's structure or ground state is in some doubt; see the notes after the results.", "values": {"sites": {"Os": {"isomer_shift_mm_per_s": 0.09, "quadrupole_coupling_mm_per_s": -33.42, "Vzz_1e21_V_per_m2": -46.9, "asymmetry": 0.01, "Vzz_axis": "along c (towards a neighbouring O)", "contact_hyperfine_field_T": null}}}, "structure": {"cell": {"a": 10.562, "c": 3.703}, "sites": [["Os", "4f", 0.1225, 0.1225, 0], ["O", "4g", 0.3812, 0.6188, 0], ["Cl", "4g", 0.1084, 0.8916, 0], ["Cl", "8i", 0.1099, 0.3355, 0]], "relaxed_in": "r²SCAN+rVV10", "starting_structure": "a guess, made by putting other elements into another crystal's structure, and relaxing or resizing it with learned potentials"}, "ground_state": {"method": "r²SCAN+rVV10", "program": "dft", "energy_above_hull_meV_per_atom": 0, "magnetic_order": "antiferromagnetic"}, "notes_on_the_results": {"notes": ["At Os the calculation gives a contact hyperfine field of size 48.5 T.", "By Löwdin's projections in the DFT code, Os's d orbitals hold 6.07 electrons, and dxy + dx²−y² − (dxz + dyz)/2 − dz² is +0.17, with z along the axis of Vzz. These counts move charge from anions to cations, so they compare only between sites with like neighbours, and to about 0.03 electron. A positive imbalance makes Vzz more positive, but uneven p orbitals, which aren't counted, often outweigh it.", "The remaining notes are on the crystal's structure and ground state.", "In its magnetic order, a distortion shifts atoms by up to 0.03 Å, which is averaged out in the structure that is given.", "The ground state's band edges weren't searched for again with spin–orbit coupling, so its gap with that may be too wide."]}, "run_times": {"this_property": ["r²SCAN+rVV10 single point with electric field gradients (40 atoms, 54 k-points, spin-polarised): 1.9 min on 4 vCPUs (Intel Xeon).", "r²SCAN+rVV10 single point (40 atoms, 54 k-points, spin-polarised): 2.0 min on 16 vCPUs (Intel Xeon).", "Together these used 40 vCPU-minutes."]}}